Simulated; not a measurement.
{"series": "Knocking atoms off GaAs(100)-(2×2), ending in As dimers with one H each, along the normal", "what_changes": "the kicked atoms", "about": "These values are gathered from the members' own records, and the series may have further members that aren't given here. A pair of members is compared in the methods that have both. The methods disagree on it if two put it in opposite orders, each by more than any stated margin, and it's otherwise too close to tell if one is within that margin. Signs are counted likewise. A percentage is null where the mean size is within the margin. Agreement between methods doesn't show that they're right.", "quantities": [{"quantity": "the least kick that takes it off, in eV", "methods_and_checks": ["Molecular dynamics in r²SCAN in VASP, on few k-points, with each threshold found to within 3%. Where surfaces are compared, each has one site, chosen for its few bonds to the host, and beside a foreign atom if any is. It needn't be the easiest site. A group's atoms all get the same velocity, and the threshold for a recoil of just one of them could be quite different. A sample was searched again in other functionals. Three thresholds in r²SCAN were checked against electron-beam damage. A threshold's largest part is the energy to free an atom, which was checked by 24 elements' cohesive energies, without zero-point or spin–orbit terms. In r²SCAN those are a mean of 0.36 eV (6%) off, and the differences between elements 0.51 eV (25%), of which 94% have the right sign. The three thresholds meet the marks that were set beforehand, and those differences miss theirs, of 20%. Neither check has a surface of this sort, so it's unchecked."], "members": [{"member": "AsH from atom 64, with 3 bonds to As and Ga", "note": "After a weaker kick it comes back while moving fast sideways, and might then bounce off.", "r²SCAN": 6.19}, {"member": "Ga from atom 56, with 4 bonds to As", "note": "It probably has to squeeze past another atom.", "r²SCAN": 8.91}, {"member": "H from atom 76, with 1 bond to As", "r²SCAN": 3.16}]}, {"quantity": "the frozen removal energy, in eV", "methods_and_checks": ["In VASP, on few k-points. The energy to take the kicked atoms far away with every atom frozen, theirs and the slab's, as single points on the r²SCAN structure. The slab and the free atoms are each neutral, and each the lowest that a few starting spins led to. The other methods start from r²SCAN's electronic states, and only rVV10 has long-range dispersion. Nothing relaxes, so it's more than a desorption energy. It can't be measured."], "members": [{"member": "AsH from atom 64, with 3 bonds to As and Ga", "r²SCAN": 4.7, "r²SCAN+rVV10": 4.9, "PBEsol": 4.95, "RPBE": 3.92, "HSE06": 4.74}, {"member": "Ga from atom 56, with 4 bonds to As", "r²SCAN": 6.51, "r²SCAN+rVV10": 6.72, "PBEsol": 6.54, "RPBE": 5.35, "HSE06": 6.7}, {"member": "H from atom 76, with 1 bond to As", "r²SCAN": 3.11, "r²SCAN+rVV10": 3.13, "PBEsol": 3.13, "RPBE": 2.91, "HSE06": 3.12}], "agreement": {"margin": 0.1, "all methods": {"on_each_member's_sign": {"agree": 3, "disagree": 0}, "on_each_pair's_order": {"agree": 3, "disagree": 0}}, "r²SCAN+rVV10 against r²SCAN": {"on_each_member's_sign": {"agree": 3, "disagree": 0}, "on_each_pair's_order": {"agree": 3, "disagree": 0}, "mean_difference": 0.143, "mean_absolute_difference_as_percent_of_the_mean_size": 3.0, "mean_absolute_difference_in_changes_between_members_as_percent_of_their_mean_size": 5.6}, "PBEsol against r²SCAN": {"on_each_member's_sign": {"agree": 3, "disagree": 0}, "on_each_pair's_order": {"agree": 3, "disagree": 0}, "mean_difference": 0.1, "mean_absolute_difference_as_percent_of_the_mean_size": 2.1, "mean_absolute_difference_in_changes_between_members_as_percent_of_their_mean_size": 6.8}, "RPBE against r²SCAN": {"on_each_member's_sign": {"agree": 3, "disagree": 0}, "on_each_pair's_order": {"agree": 3, "disagree": 0}, "mean_difference": -0.713, "mean_absolute_difference_as_percent_of_the_mean_size": 14.9, "mean_absolute_difference_in_changes_between_members_as_percent_of_their_mean_size": 28.2}, "HSE06 against r²SCAN": {"on_each_member's_sign": {"agree": 3, "disagree": 0}, "on_each_pair's_order": {"agree": 3, "disagree": 0}, "mean_difference": 0.08, "mean_absolute_difference_as_percent_of_the_mean_size": 1.7, "mean_absolute_difference_in_changes_between_members_as_percent_of_their_mean_size": 5.3}}}]}